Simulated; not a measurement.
{"title": "A matched pair for the selective deposition of HfO₂: HfCl₄, with no inhibitor, on Cu(111) and on chlorinated cristobalite", "precursor": "HfCl₄ [hafnium tetrachloride]", "series": ["Selective deposition: each precursor, with no inhibitor, on two surfaces. The first is bare Cu(111), and the second is α-cristobalite SiO₂(101) with 4.9 Cl per nm²", "Selective deposition: HfCl₄ [hafnium tetrachloride], with no inhibitor, on two surfaces. The first is bare Cu(111), and the second is each member in turn"], "method": "Plane-wave PAW DFT, on periodic slabs. Learned potentials quenched any glass and proposed the poses and paths, and r²SCAN+rVV10 refined the lowest, so it gives the structures, bond lengths and charges. The other functionals' energies are single points on those structures, with hybrids only where the slab has a gap. A lower pose or path may exist, and only a few sorts of first reaction were searched.", "known_errors": "Such calculations failed our test of whether they predict a measured selectivity. A kinetic rule, which we fixed beforehand, turned their energies into a call of growth on one surface, on the other, or with no selectivity. It was right for 22 of 50 published cases (44%), where always saying “no selectivity” is right for 25. Of the 25 selective cases it got 6 and had 3 backwards, and it called 9 of the other 25 selective. Where all the functionals agreed it was right for 19 of 38. On 24 further cases it got 11, as does that same guess. This tests the slabs, the energies and that rule together, and says nothing of any one energy's accuracy. The simpler comparisons of rates that are given here weren't tested themselves, and neither they nor the methods' agreement should be read as a forecast of whether or where a film grows. Each surface is one small, ideal patch, which is taken to stay as it is. A rate is that of the most reactive site that was found, however scarce, so a face with few such sites can seem as reactive as one with many. Steps, grain boundaries, dirt, later reactions, the precursor's decomposition in the gas and the growth of nuclei are left out, so a ratio of first steps' rates isn't a film's selectivity. This method's transition states missed our check against measurements: r²SCAN+rVV10 put 18 of 19, mostly of small molecules on silicon and metals, lower against the gas than experiments do, and was off by 0.38 eV on average (76% of their mean size, or 3.7 decades in a rate at 250 °C), and rev-vdW-DF2 by 0.30 eV (59%). A second check judged r²SCAN+rVV10's mean errors by pass marks that we fixed beforehand. Its measurements are mostly of small molecules, and its desorptions mostly of weakly bound ones, near 200 K. The 55 free-energy barriers to desorption from metals were 22% off, mostly too high, which passes, but is no better than guessing one value for all (rev-vdW-DF2 was 30% off, mostly too low, and misses). Without Au and Ag r²SCAN+rVV10's error is 32%, which would miss. The 31 on bare oxides and graphite were 18% off, which passes (rev-vdW-DF2 was 29% off, and misses). The 20 prefactors of desorption were 1.5 decades off, mostly too high, which only just passes, but is no better than guessing one value for all. The 16 free-energy barriers to a first reaction on metals were 26% off, mostly too low, which misses (rev-vdW-DF2 was 26% off, mostly too low, and misses). The 14 free-energy barriers to a layer's decomposition on metals were 51% off, mostly too high, which misses, and is no better than guessing one value for all (rev-vdW-DF2 was 50% off, and misses). The worst was four times too high, in a perfect layer that left its fragments no free site, and 3 more layers gave no value. The 10 chances that a precursor reacts at a collision were 4.2 decades off, too high in 8, which misses, and is no better than guessing one value for all (rev-vdW-DF2 was 4.0 decades off, too high in 8, and misses). About half of those references are our estimates from the dose that saturates a face, whereas the calculation is for its best site. The 12 chances that H₂ or CH₄ reacts at a collision with a metal were 1.6 decades off, too high in 12, which passes (rev-vdW-DF2 was 1.0 decades off, too high in 10, and passes). The 43 full layers' densities were 27% off, which misses. On metals the outcome was right for 42 of 43 molecules that react on heating, and 18 of 27 that leave whole, which misses. Another 5 of its slowest cases hadn't ended. No rate was checked for a precursor of Mo, Ru or Hf, on a native oxide, or for any precursor on a layer.", "definitions": "Energies are electronic ones, in eV, with no zero-point term. A binding energy, a top and a reaction energy count from the surface and the molecule apart, and are negative where they lie lower. A reaction's top is its highest saddle, or what stands in for one, and its products may lie higher still. Its barrier is that top above the whole molecule's bound state, as it's given. No barrier was searched between that state and the gas or a path's start, so the desorption barrier is taken as the binding's size. A reaction's values are those of the site where its path was followed, and its product may lie lower at another. A table of the fastest reaction's rates takes each method's own fastest at each temperature. A star marks what is bound to the surface, and ·H a molecule or ligand that has taken up a hydrogen.", "rates": {"about": "Rates are by transition-state theory, from each named method's energies on r²SCAN+rVV10's structures, with a value for each temperature. The spread is the range of the methods' logarithms. rev-vdW-DF2 and optB88-vdW are close kin, so their agreement shows little. Gases are ideal, with their translation, rigid rotation, symmetry number and spin. Calculated vibrations are r²SCAN+rVV10's harmonic ones, of the whole molecule and of the surface's light atoms that it engages. A small imaginary one counts as real, and any under 50 cm⁻¹ is raised to that. Every site is taken to cover 0.2 nm², to match the calculated one, to ignore its neighbours and to trap each molecule that strikes it while it's empty. Desorption follows from that by detailed balance. “At once” marks a constant over kT/h, about 10¹³ s⁻¹, where this theory fails and no spread is given. A reaction's rate is how fast an unreacted site is converted for good, if that were its only reaction. A product can fall back until its by-product leaves, or until a further step uses it up, which is assumed to take a second. Only the time that a site spends unreacted is counted, so a rate can exceed that step's. The rate includes the wait for a molecule, so it can't exceed the collisions, and methods that all reach that limit may still differ on the barrier. Tunnelling, other conformers and a weakly bound molecule's free gliding are left out, so the spread isn't the whole error. These are single steps on an ideal face, and not rates of growth.", "celsius": [150, 250, 350], "pressures_Pa": {"precursor": 10}}, "surfaces": {"Cu(111)": {"is": "bare Cu(111)", "work_function_eV": {"r²SCAN+rVV10": 4.93}}, "chlorinated cristobalite": {"is": "α-cristobalite SiO₂(101) with 4.9 Cl per nm²", "slab's_band_edges_from_the_vacuum_eV": {"r²SCAN+rVV10": {"highest_filled": -8.57, "lowest_empty": -1.79}, "HSE06-D3(BJ)": {"highest_filled": -9.26, "lowest_empty": -1.52}}}}, "precursor_on_the_clean_surfaces": {"Cu(111)": {"cell": "0.88 nm², 64 atoms before the gas, 4×4 k-points and 510 eV", "whole_molecule": {"held_by": "4 bonds between its Hf and the face's Cu and 3 bonds between its Cl and the face's Cu", "shortest_distances_Å": {"its Hf to the face's Cu": 2.51, "its Cl to the face's Cu": 2.43}, "its_most_stretched_bond": "Hf–Cl, by 8%", "bader_charge_of_the_bound_molecule_e": -0.3, "binding_energy_eV": {"r²SCAN+rVV10": -1.24, "rev-vdW-DF2": -0.72, "optB88-vdW": -0.78, "spread": "0.52 eV (42%)"}, "vibrations": "calculated", "desorption": {"log10_prefactor_per_second_at_250_C": 16.5, "log10_rate_constant_per_second": {"r²SCAN+rVV10": [3.0, 5.6, 7.4], "rev-vdW-DF2": [9.2, 10.6, 11.6], "optB88-vdW": [8.5, 10.1, 11.1], "spread": [6.2, 5.0, 4.2]}}}, "fastest_reaction_by_r²SCAN+rVV10_at_250_C": {"equation": "HfCl₄ → HfCl₃* + Cl*", "doubts": ["Some of these results are doubtful; see the notes after them."], "sort": "scission of its Hf–Cl bond", "lengths_at_its_top_Å": {"Hf–Cl, parting": 2.95}, "bader_charge_of_the_gas's_atoms_at_its_end_e": -0.21, "barrier_eV": {"r²SCAN+rVV10": 0.13, "rev-vdW-DF2": 0.08, "optB88-vdW": 0.08, "spread": "0.05 eV (38%)"}, "top_eV": {"r²SCAN+rVV10": -1.11, "rev-vdW-DF2": -0.64, "optB88-vdW": -0.7, "spread": "0.47 eV (42%)"}, "reaction_energy_eV": {"r²SCAN+rVV10": -1.19, "rev-vdW-DF2": -0.71, "optB88-vdW": -0.77, "spread": "0.48 eV (40%)"}, "vibrations": "calculated", "log10_prefactor_per_second_at_250_C": 12.8, "notes_on_the_results": {"doubts": ["By r²SCAN+rVV10 at 250 °C its product mostly falls back, so its rate rests on the assumed further step, and would be higher if that is quicker, as when its parts move apart on the metal or one of them desorbs."]}}, "log10_rate_of_the_fastest_reaction_per_site_per_second": {"r²SCAN+rVV10": [0.0, -1.4, -3.1], "rev-vdW-DF2": [-4.6, -6.1, -7.0], "optB88-vdW": [-3.9, -5.5, -6.5], "spread": [4.6, 4.7, 3.9]}}, "chlorinated cristobalite": {"cell": "1.63 nm², 104 atoms before the gas, 1×1 k-points and 540 eV", "whole_molecule": {"held_by": "1 bond between its Hf and the face's Cl", "shortest_distances_Å": {"its Hf to the face's Cl": 3.11}, "bader_charge_of_the_bound_molecule_e": -0.01, "binding_energy_eV": {"r²SCAN+rVV10": -0.37, "rev-vdW-DF2": -0.29, "optB88-vdW": -0.48, "HSE06-D3(BJ)": -0.5, "ωB97M-V": -0.44, "spread": "0.21 eV (57%)"}, "vibrations": "calculated", "desorption": {"log10_rate_constant_per_second": {"r²SCAN+rVV10": ["at once", "at once", "at once"], "rev-vdW-DF2": ["at once", "at once", "at once"], "optB88-vdW": [12.1, 12.9, "at once"], "HSE06-D3(BJ)": [11.8, 12.7, "at once"], "ωB97M-V": [12.5, "at once", "at once"]}}}, "fastest_reaction_by_r²SCAN+rVV10_at_250_C": {"equation": "HfCl₄ → HfCl₃* + Cl*, opening one of the face's Si–O bonds", "doubts": ["Some of these results are doubtful; see the notes after them."], "sort": "scission of its Hf–Cl bond", "lengths_at_its_top_Å": {"Hf–Cl, parting": 2.71, "O–Si, parting": 2.31, "Hf–O, forming": 2.14, "Cl–Si, forming": 2.21}, "bader_charge_of_the_gas's_atoms_at_its_end_e": -0.13, "barrier_eV": {"r²SCAN+rVV10": 2.44, "rev-vdW-DF2": 2.44, "optB88-vdW": 2.44, "HSE06-D3(BJ)": 2.49, "ωB97M-V": 2.35, "spread": "0.14 eV (6%)"}, "top_eV": {"r²SCAN+rVV10": 2.07, "rev-vdW-DF2": 2.16, "optB88-vdW": 1.96, "HSE06-D3(BJ)": 2.0, "ωB97M-V": 1.91, "spread": "0.25 eV (12%)"}, "reaction_energy_eV": {"r²SCAN+rVV10": 1.55, "rev-vdW-DF2": 1.64, "optB88-vdW": 1.45, "HSE06-D3(BJ)": 1.39, "ωB97M-V": 1.4, "spread": "0.25 eV (16%)"}, "vibrations": "calculated", "log10_prefactor_per_second_at_250_C": 11.6, "notes_on_the_results": {"doubts": ["By r²SCAN+rVV10 at 250 °C its product mostly falls back, so its rate rests on the assumed further step, and would be higher if that is quicker."]}}, "log10_rate_of_the_fastest_reaction_per_site_per_second": {"r²SCAN+rVV10": [-32.3, -28.6, -26.1], "rev-vdW-DF2": [-33.4, -29.5, -26.8], "optB88-vdW": [-31.2, -27.7, -25.3], "HSE06-D3(BJ)": [-30.4, -27.1, -24.8], "ωB97M-V": [-30.6, -27.3, -25.0], "spread": [3.0, 2.4, 2.0]}}}, "comparison": {"about": "These are calculated steps on ideal slabs, and no forecast of whether or where a film grows, even where the methods agree. A rule that we built on such steps called 22 of 50 published cases of selective deposition rightly (44%), where always saying “no selectivity” gets 25. What follows comes from the same states as the rates above. The precursor's uptake is how often an empty site gains it for at least a second. Where the bound molecule stays that long, every collision is assumed to count, less any that a calculated saddle before that state turns back. Otherwise it's the collisions times the chance of its likeliest reaction that leaves its central atom there. It has a range where a product can fall back or carry that atom off, or where the whole molecule, if it ignored its neighbours, would fill most sites but leaves within a second, as the further step that uses that state up takes a second or no time. Where r²SCAN+rVV10 has a by-product leave within that second, its calculated exit is the further step, and gives no range.", "log10_of_the_precursor's_uptake_on_Cu(111)_over_that_on_chlorinated cristobalite": {"r²SCAN+rVV10": ["27.6 to 36.5", "20.2 to 32.8", "15.2 to 30.2"], "rev-vdW-DF2": ["22.9 to 37.5", "16.4 to 33.6", "12.0 to 30.8"], "optB88-vdW": ["21.3 to 35.3", "15.1 to 31.8", "10.9 to 29.4"], "spread": [6.3, 5.1, 4.3]}, "at_250_C": "By r²SCAN+rVV10, on Cu(111) the precursor is taken up by reacting (HfCl₄ → HfCl₃* + Cl*), at about 10^-1 s⁻¹, or at about 10^4 s⁻¹ if that product, which can fall back, is used up at once. On chlorinated cristobalite the precursor is taken up by reacting (HfCl₄ → HfCl₃* + Cl*, opening one of the face's Si–O bonds), at under 10^-10 s⁻¹. Its calculated uptake is at least tenfold faster on Cu(111) by all 3 methods."}, "run_times": {"about": "Measured hours of all the calculations that this pair draws on, most of which other records share. A card is a GPU.", "programs": ["dft", "dft", "PET-MAD-S 1.6.0", "simple-dftd3 1.7"], "r²SCAN+rVV10": {"core_hours": 97.56}, "rev-vdW-DF2": {"core_hours": 10.32}, "optB88-vdW": {"core_hours": 10.03}, "HSE06-D3(BJ)": {"core_hours": 5.46}, "ωB97M-V": {"core_hours": 13.23}, "searches, and other runs": {"core_hours": 30.12, "card_hours": 0.03}}}